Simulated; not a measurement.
{"formula": "MgZr3Tc2", "space_group": "P4/mmm", "property": "plasma frequency and Fermi velocity", "method": {"name": "r²SCAN", "program": "The DFT code and BoltzTraP2 26.3.1", "known_error": "In our tests on 28 metals, its plasma frequencies missed the measured ones by 13% in the median and were mostly too high, most of all in the magnets Fe and FeSn, at 1.7 and 2.6 times the measured."}, "notes": ["BoltzTraP2 interpolated the bands from 180 irreducible k-points. The sums over the Fermi surface are at 300 K, without spin–orbit coupling. The plasma frequency is Drude's, unscreened. All electrons are taken to have one mean free path λ, which isn't calculated. Correlations that make electrons heavier are left out."], "structure": {"cell": {"a": 3.327, "c": 10.561}, "sites": [["Mg", "1a", 0, 0, 0], ["Zr", "1d", 0.5, 0.5, 0.5], ["Zr", "2h", 0.5, 0.5, 0.2003], ["Tc", "2g", 0, 0, 0.3392]], "relaxed_in": "r²SCAN", "starting_structure": "a calculated one from the Alexandria database"}, "values": {"plasma_frequency_eV": 3.89, "rms_fermi_velocity_1e5_m_per_s": 4.24, "resistivity_times_mean_free_path_1e-16_ohm_m2": 15.2, "lowest_plasma_frequency_eV": 3.65, "highest_plasma_frequency_eV": 4.01, "resistivity_times_mean_free_path_along_best_axis_1e-16_ohm_m2": 13.9, "resistivity_times_mean_free_path_along_worst_axis_1e-16_ohm_m2": 18.6}, "ground_state": {"method": "r²SCAN", "program": "dft", "energy_above_hull_meV_per_atom": 0, "magnetic_order": "none"}, "notes_on_the_results": {"notes": ["The plasma frequency is 4.01 eV in the ab plane and 3.65 along c, with a root mean square of 3.89. On their own k-mesh, these sums have 0.63 states per eV and atom at the Fermi level.", "The resistivity times λ is 13.9 × 10⁻¹⁶ Ω m² in the ab plane and 18.6 along c, with a harmonic mean of 15.2."]}, "run_times": {"this_property": ["r²SCAN single point with band energies, 2 runs (6 atoms, 392 k-points): 15 s (bands at 72 k-points) and 20 s (bands at 180 k-points) on 4 vCPUs (Intel Xeon).", "r²SCAN single point with band energies (6 atoms, 392 k-points, bands at 320 k-points): 11 s on 16 vCPUs (Intel Xeon).", "BoltzTraP2, band interpolation and Boltzmann transport, 2 runs (6 atoms, 5 bands): 4 s (72 irreducible k-points) and 5 s (180 irreducible k-points) on 4 vCPUs (Intel Xeon).", "Together these used 5.9 vCPU-minutes."]}}